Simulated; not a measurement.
{"formula": "CaRh4In3", "space_group": "P4/mmm", "property": "Bader charges", "method": {"name": "r²SCAN, with Bader's analysis of the density", "program": "our DFT code", "known_error": "In our tests on over 100 crystals, our DFT code's and VASP's mean charges of an element differed by 0.01 e in the median, and by about 0.3 e at most, in perchlorates, where our DFT code's match a calculation with all the electrons."}, "notes": ["Sites are numbered by element in the order of the structure's list, and are given only where an element's atoms differ by 0.05 e or more.", "A Bader charge is not an oxidation state: in a salt it's usually smaller, and in an alloy it also counts how the atoms share the space.", "Our own script averages the atoms' charges, and gives any maximum of the density on a bond between two like atoms of a non-metal or metalloid to those atoms.", "Electrons between the atoms, as in an electride, count as an atom's unless the density has a maximum there."], "structure": {"cell": {"a": 4.568, "c": 6.521}, "sites": [["Ca", "1a", 0, 0, 0], ["Rh", "4i", 0, 0.5, 0.2643], ["In", "1b", 0, 0, 0.5], ["In", "1c", 0.5, 0.5, 0], ["In", "1d", 0.5, 0.5, 0.5]], "relaxed_in": "r²SCAN", "starting_structure": "a calculated one from the Alexandria database"}, "values": {"mean_charges_e": {"Ca": 1.28, "Rh": -0.75, "In": 0.57}, "charges_of_unlike_sites_e": {"In1": 0.64, "In2": 0.4, "In3": 0.67}, "mean_basin_volumes_Å3": {"Ca": 11.2, "Rh": 19.3, "In": 15.8}}, "ground_state": {"method": "r²SCAN", "program": "our DFT code", "energy_above_hull_meV_per_atom": 0, "magnetic_order": "none"}, "run_times": {"this_property": ["Our DFT code, r²SCAN single point with Bader charges (8 atoms, 640 k-points): 21 s on 4 vCPUs (AMD EPYC)."]}}